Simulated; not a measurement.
{"formula": "BaGa2SiS6", "space_group": "P1", "property": "lattice thermal conductivity", "of": {"temperature_K": 300}, "method": {"name": "the phonons' Boltzmann equation with three-phonon, four-phonon and isotope scattering, and wave-like tunnelling between branches, on forces from r²SCAN", "program": "The DFT code, phono3py 4.13 and FourPhonon 1.3, with our own scripts for the force constants", "known_error": "In our test of r²SCAN near 300 K on 44 crystals that are bonded in three dimensions, it lay typically 13% above single crystals' measured values and 50% above polycrystals', and one in ten was off by a factor of 2."}, "notes": ["The crystal is taken as perfectly ordered, and any mixing of its elements on one kind of site, as in a solid solution, would usually lower the conductivity, and greatly if their masses differ widely.", "The conductivity is a mean over directions, for the perfect lattice as it is at 0 K, whether or not that survives to this temperature.", "The force constants were fitted to the forces in 296 randomly displaced supercells, with Born charges found by perturbation theory with r²SCAN.", "The strongest bonds set the cubic forces' share, which says little of a loosely held atom.", "The carriers' medians are weighted by the heat that each mode carries, and that of the free path needn't be the product of the other two. These medians follow whichever modes still carry the heat, so more scattering can raise them.", "Branches are counted from the lowest at each wavevector.", "The phonons' mesh has 891 wavevectors, and a listed mode's share of the heat is that of all its equivalent wavevectors together. The modes nearest Γ also stand for the longer waves that the mesh misses, so their shares, and those of the lowest frequencies, depend on the mesh.", "Tunnelling between branches is in the conductivity, and is left out of the shares of the heat and of the medians.", "An element's sites are numbered in the order in which the structure lists them.", "Wavevectors q are in the reciprocal axes of the conventional cell.", "The remaining notes are on the crystal's structure and ground state.", "The gap in r²SCAN is typically 20 to 30% too narrow, by our tests."], "structure": {"cell": {"a": 6.167, "b": 6.251, "c": 6.412, "alpha": 99.25, "beta": 104.03, "gamma": 98.06}, "sites": [["Ba", "1a", 0, 0, 0], ["Ga", "1a", 0.5269, 0.3882, 0.8246], ["Ga", "1a", 0.7881, 0.527, 0.418], ["Si", "1a", 0.3709, 0.8157, 0.5566], ["S", "1a", 0.1132, 0.5954, 0.2998], ["S", "1a", 0.2443, 0.1177, 0.5805], ["S", "1a", 0.4237, 0.7284, 0.8695], ["S", "1a", 0.5669, 0.2587, 0.1388], ["S", "1a", 0.6794, 0.8636, 0.4655], ["S", "1a", 0.8668, 0.4395, 0.7527]], "relaxed_in": "r²SCAN", "starting_structure": "a calculated one from the Materials Project"}, "values": {"conductivity_W_per_m_K": 1.1, "conductivity_by_axis_W_per_m_K": {"a": 1.1, "b": 1.1, "c": 1.0}, "principal_conductivities_W_per_m_K": [1.0, 1.0, 1.2], "isotopically_pure_conductivity_W_per_m_K": 1.1, "conductivity_in_100_nm_grains_W_per_m_K": 0.86, "conductivity_by_axis_within_one_100_nm_grain_W_per_m_K": {"a": 0.82, "b": 0.91, "c": 0.83}, "frequency_below_which_heat_is_carried_in_100_nm_grains_cm-1": {"50%": 40, "90%": 182}, "percent_of_heat_by_the_lowest_three_branches_in_100_nm_grains": 66, "lattice_thermal_diffusivity_mm2_per_s": 0.7, "isochoric_heat_capacity_MJ_per_m3_K": 1.56, "heat_carriers": {"median_free_path_nm": 20, "median_speed_km_per_s": 2.1, "median_lifetime_ps": 8.2, "percent_of_heat_capacity_that_carries_half_the_heat": 0.6}, "frequency_below_which_heat_is_carried_cm-1": {"50%": 34, "90%": 149}, "percent_of_heat_by_frequency_cm-1": {"0 to 50": 69, "50 to 100": 16, "100 to 150": 5, "150 to 200": 3, "200 to 250": 1, "250 to 300": 0, "300 to 350": 2, "over 350": 4}, "percent_of_heat_by_branch": {"1": 24, "2": 23, "3": 26, "4": 3, "5": 4, "6": 3, "7 to 30": 16}, "modes_that_carry_the_most_heat": [{"branch": 3, "at": "q = (0, 1/9, 0)", "equivalent_wavevectors": 2, "frequency_cm-1": 28, "speed_km_per_s": 4.3, "lifetime_ps": 20, "percent_of_heat": 2.9}, {"branch": 3, "at": "q = (1/11, 0, 0)", "equivalent_wavevectors": 2, "frequency_cm-1": 23, "speed_km_per_s": 4.4, "lifetime_ps": 22, "percent_of_heat": 2.7}, {"branch": 3, "at": "q = (0, 0, 1/9)", "equivalent_wavevectors": 2, "frequency_cm-1": 27, "speed_km_per_s": 4.3, "lifetime_ps": 18, "percent_of_heat": 2.6}, {"branch": 3, "at": "q = (1/11, 0, −1/9)", "equivalent_wavevectors": 2, "frequency_cm-1": 25, "speed_km_per_s": 3.7, "lifetime_ps": 24, "percent_of_heat": 2.4}, {"branch": 2, "at": "q = (1/11, 0, −1/9)", "equivalent_wavevectors": 2, "frequency_cm-1": 20, "speed_km_per_s": 3.0, "lifetime_ps": 27, "percent_of_heat": 1.7}, {"branch": 3, "at": "q = (0, 1/9, −1/9)", "equivalent_wavevectors": 2, "frequency_cm-1": 33, "speed_km_per_s": 4.0, "lifetime_ps": 14, "percent_of_heat": 1.7}, {"branch": 2, "at": "q = (1/11, −1/9, 0)", "equivalent_wavevectors": 2, "frequency_cm-1": 18, "speed_km_per_s": 2.6, "lifetime_ps": 33, "percent_of_heat": 1.6}, {"branch": 3, "at": "q = (1/11, −1/9, 0)", "equivalent_wavevectors": 2, "frequency_cm-1": 32, "speed_km_per_s": 4.2, "lifetime_ps": 12, "percent_of_heat": 1.5}], "heat_capacity_weighted_anharmonic_linewidth_percent_of_frequency": 2.2, "cubic_forces_at_classical_thermal_displacements_percent_of_harmonic": 17, "four_phonon_percent_of_heat_carrying_phonons_scattering": 11, "tunnelling_percent_of_conductivity": 10}, "ground_state": {"method": "r²SCAN", "program": "dft", "energy_above_hull_meV_per_atom": 0, "magnetic_order": "none"}, "notes_on_the_results": {"notes": ["The direction of the lowest principal value lies 47° from the normal to a and b.", "The conductivity would be 12% higher without four-phonon scattering, and unchanged in the relaxation-time approximation.", "Our own correction for the longest sound waves, which phono3py's mesh samples poorly, gives 14% of the conductivity.", "The grains' walls are taken to scatter every phonon. The conductivity in grains includes 0.11 W/(m K) of tunnelling, which was calculated again with the walls' scattering added to the modes' widths. The values by axis within one grain include tunnelling.", "Tunnelling isn't calculated again for the mean values without four-phonon scattering and with one isotope of each element, but is held at 0.11 W/(m K).", "By the fitted force constants, the lowest optical mode at Γ is 58 cm⁻¹, moving the atoms mostly along b, with 71% of its kinetic energy on Ba, 15% on S and 11% on Ga; and the lowest mode of the waves that double the cell, at q = (0, 0, 1/2), is 34 cm⁻¹, moving the atoms mostly along a, with 49% of its kinetic energy on Ba, 27% on S and 19% on Ga (10% on Ga2). Under 40 cm⁻¹ the fit can be off by tens of cm⁻¹, and can hide a weak instability. A mode can be low because its atoms are heavy, so these shares needn't show which atom is held most loosely.", "A separate calculation of its harmonic spectrum, by frozen waves, found no imaginary mode at its own wavevectors."]}, "run_times": {"this_property": ["Drawing of randomly displaced supercells: 4 s on 4 vCPUs (Intel Xeon).", "r²SCAN single point, 260 runs: from 8 s (30 atoms, 2×2×2 k-mesh) to 90 s (40 atoms, 12 k-points) on 4 vCPUs, summing to 99 min.", "r²SCAN single point, 40 runs: from 4 s (40 atoms, 2×2×2 k-mesh) to 34 s (50 atoms, 12 k-points) on 16 vCPUs, summing to 6.7 min.", "r²SCAN DFPT permittivity and Born charges with their ground state (10 atoms, 48 k-points, further k-points of its own for the field's response): 34 s on 4 vCPUs (Intel Xeon 6975P-C).", "phono3py and FourPhonon, phonon Boltzmann transport with three-phonon scattering and randomly sampled four-phonon processes, after a fit of force constants to given forces (10 atoms, 891 three-phonon q-points): 15 min on 16 vCPUs (AMD EPYC).", "Together these used 12 vCPU-hours."]}}